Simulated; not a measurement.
{"formula": "CsTbP4O12", "space_group": "P2_1", "property": "electric field gradients and quadrupole couplings", "method": {"name": "r²SCAN", "program": "our DFT code", "known_error": "In our tests on 74 crystals, 83 quadrupole couplings of various elements lay typically 10% from the measured ones, and within 25% four times in five, though small ones can be far off."}, "notes": ["The gradients are for atoms at rest. Vzz is the tensor's principal value of largest size. A coupling is the size of eQVzz/h, for the isotope's tabulated quadrupole moment Q (Stone, IAEA, INDC(NDS)-0833, 2021). A site's number counts its element's sites in the structure's order.", "Any hyperfine field from the 4f moments of Tb is left out.", "The remaining notes are on the crystal's structure and ground state.", "Tb is calculated as trivalent, with its 4f electrons held in the core, so their moment and levels are left out. Its PAW file is pslibrary's, regenerated with an added f projector that was set by agreement with VASP.", "Tb's filled 4f level can really lie above the anions' bands, and narrow the gap greatly.", "The gap in r²SCAN is usually too narrow, unless a real 4f level lies inside it."], "values": {"sites": {"Cs": {"Vzz_1e21_V_per_m2": -5.57, "asymmetry": 0.76, "isotope": "133Cs", "quadrupole_coupling_size_MHz": 0.462, "highest_NQR_line_MHz": 0.093}, "Tb": {"Vzz_1e21_V_per_m2": null}, "P1": {"Vzz_1e21_V_per_m2": -7.92, "asymmetry": 0.57}, "P2": {"Vzz_1e21_V_per_m2": -7.61, "asymmetry": 0.39}, "P3": {"Vzz_1e21_V_per_m2": -7.91, "asymmetry": 0.5}, "P4": {"Vzz_1e21_V_per_m2": -8.09, "asymmetry": 0.4}, "O1": {"Vzz_1e21_V_per_m2": 8.36, "asymmetry": 0.09, "Vzz_axis": "towards a neighbouring P", "isotope": "17O", "quadrupole_coupling_size_MHz": 5.17, "highest_NQR_line_MHz": 1.55}, "O2": {"Vzz_1e21_V_per_m2": 8.45, "asymmetry": 0.26, "Vzz_axis": "towards a neighbouring P", "isotope": "17O", "quadrupole_coupling_size_MHz": 5.23, "highest_NQR_line_MHz": 1.55}, "O3": {"Vzz_1e21_V_per_m2": 8.8, "asymmetry": 0.2, "Vzz_axis": "towards a neighbouring P", "isotope": "17O", "quadrupole_coupling_size_MHz": 5.45, "highest_NQR_line_MHz": 1.62}, "O4": {"Vzz_1e21_V_per_m2": 12.9, "asymmetry": 0.48, "Vzz_axis": "at 25° to its shortest bond (to P)", "isotope": "17O", "quadrupole_coupling_size_MHz": 7.98, "highest_NQR_line_MHz": 2.3}, "O5": {"Vzz_1e21_V_per_m2": 12.8, "asymmetry": 0.46, "Vzz_axis": "at 26° to its shortest bond (to P)", "isotope": "17O", "quadrupole_coupling_size_MHz": 7.89, "highest_NQR_line_MHz": 2.28}, "O6": {"Vzz_1e21_V_per_m2": 14.5, "asymmetry": 0.33, "Vzz_axis": "at 17° to its shortest bond (to P)", "isotope": "17O", "quadrupole_coupling_size_MHz": 8.95, "highest_NQR_line_MHz": 2.63}, "O7": {"Vzz_1e21_V_per_m2": 8.02, "asymmetry": 0.25, "Vzz_axis": "towards a neighbouring P", "isotope": "17O", "quadrupole_coupling_size_MHz": 4.96, "highest_NQR_line_MHz": 1.47}, "O8": {"Vzz_1e21_V_per_m2": 8.5, "asymmetry": 0.18, "Vzz_axis": "towards a neighbouring P", "isotope": "17O", "quadrupole_coupling_size_MHz": 5.26, "highest_NQR_line_MHz": 1.57}, "O9": {"Vzz_1e21_V_per_m2": 8.88, "asymmetry": 0.07, "Vzz_axis": "towards a neighbouring P", "isotope": "17O", "quadrupole_coupling_size_MHz": 5.5, "highest_NQR_line_MHz": 1.65}, "O10": {"Vzz_1e21_V_per_m2": 9.04, "asymmetry": 0.14, "Vzz_axis": "towards a neighbouring P", "isotope": "17O", "quadrupole_coupling_size_MHz": 5.59, "highest_NQR_line_MHz": 1.67}, "O11": {"Vzz_1e21_V_per_m2": 8.42, "asymmetry": 0.17, "Vzz_axis": "towards a neighbouring P", "isotope": "17O", "quadrupole_coupling_size_MHz": 5.21, "highest_NQR_line_MHz": 1.55}, "O12": {"Vzz_1e21_V_per_m2": 13.1, "asymmetry": 0.41, "Vzz_axis": "at 25° to its shortest bond (to P)", "isotope": "17O", "quadrupole_coupling_size_MHz": 8.09, "highest_NQR_line_MHz": 2.35}}}, "structure": {"cell": {"a": 7.035, "b": 9.087, "c": 8.718, "beta": 100.08}, "sites": [["Cs", "2a", 0.1712, -0.0048, 0.1777], ["Tb", "2a", 0.3006, 0.1597, 0.6971], ["P", "2a", 0.1423, 0.5268, 0.5396], ["P", "2a", 0.1876, 0.5861, 0.2232], ["P", "2a", 0.4177, 0.3875, 0.0667], ["P", "2a", 0.4429, 0.7689, 0.6225], ["O", "2a", 0.0176, 0.1344, 0.8186], ["O", "2a", 0.0461, 0.1041, 0.4966], ["O", "2a", 0.156, 0.3893, 0.6322], ["O", "2a", 0.2187, 0.4916, 0.381], ["O", "2a", 0.2188, 0.4625, 0.0987], ["O", "2a", 0.2931, 0.6393, 0.6346], ["O", "2a", 0.3465, 0.6959, 0.2364], ["O", "2a", 0.3473, 0.9143, 0.5919], ["O", "2a", 0.3691, 0.3142, 0.9143], ["O", "2a", 0.4173, 0.2158, 0.4742], ["O", "2a", 0.4205, 0.9955, 0.905], ["O", "2a", 0.4484, 0.2623, 0.1981]], "relaxed_in": "r²SCAN", "starting_structure": "a measured one from the Crystallography Open Database"}, "ground_state": {"method": "r²SCAN", "program": "our DFT code", "energy_above_hull_meV_per_atom": 0, "magnetic_order_without_4f_moments": "none"}, "notes_on_the_results": {"notes": ["In 10²¹ V/m², Vzz comes out as −11.6 (asymmetry 0.65) at Tb. That isn't given as a value, since the 4f electrons are frozen as a round shell, which leaves out their own gradient.", "By Löwdin's projections, O12's p orbital along the axis of Vzz holds 1.48 electrons, and the two across it 1.80 each on average; O4's p orbital along the axis of Vzz holds 1.48 electrons, and the two across it 1.80 each on average; O6's p orbital along the axis of Vzz holds 1.48 electrons, and the two across it 1.82 each on average. These counts move charge from anions to cations, so they compare only between sites with like neighbours, and to about 0.03 electron. In our tests such counts followed large changes of a gradient, but not always those of about 10%."]}, "run_times": {"this_property": ["Our DFT code, r²SCAN single point with electric field gradients (36 atoms, 72 k-points): 31 s on 16 vCPUs (AMD EPYC).", "Our DFT code, r²SCAN single point (36 atoms, 72 k-points): 45 s on 16 vCPUs (AMD EPYC).", "Together these used 20 vCPU-minutes."]}}